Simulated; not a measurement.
{"formula": "MgH2", "space_group": "P4_2/mnm", "property": "an insulator's gap by GW with its levels iterated, and r²SCAN's screening held", "method": {"name": "evGW₀, starting from the crystal as relaxed in r²SCAN", "program": "VASP 6.6.1; our DFT code", "as_run": ["evGW₀, by VASP on top of our DFT code's G₀W₀, on the structure that r²SCAN relaxed in our DFT code, without spin–orbit coupling or phonons. The levels in G are iterated, while the orbitals and the screening stay r²SCAN's."], "by_quantity": ["band gap, least direct gap: evGW₀"], "in_general": "The quasiparticle levels are put back into the Green's function until they reproduce themselves, while the orbitals and the screening stay r²SCAN's. That suits s and p semiconductors, and fails where r²SCAN's bands are poor. Spin–orbit coupling and phonons are left out. On nine simple solids it missed measured gaps, with phonons' effect removed, by 0.1 eV on average and 0.4 at worst. Our DFT code calculates the first step and VASP the further cycles. Our own scripts extrapolate the first step in plane waves and k-points, add the cycles' change, and interpolate onto denser bands."}, "notes": ["evGW₀, by VASP on top of our DFT code's G₀W₀, on the structure that r²SCAN relaxed in our DFT code, without spin–orbit coupling or phonons. The levels in G are iterated, while the orbitals and the screening stay r²SCAN's."], "values": {"band_gap_by_evGW₀_in_eV": 6.69, "least_direct_gap_by_evGW₀_in_eV": 7.61}, "structure": {"cell": {"a": 4.484, "c": 2.997}, "sites": [["Mg", "2a", 0, 0, 0], ["H", "4f", 0.3047, 0.3047, 0]], "relaxed_in": "r²SCAN", "starting_structure": "a measured one from the Crystallography Open Database"}, "notes_on_the_results": {"notes": ["Band gap by evGW₀: 6.69 eV, indirect, from a point near k = (0.14, 0.14, 0) to a point near k = (0.39, 0.39, 0.5). The least direct gap is 7.61 eV, at a point near k = (0.36, 0.36, 0.5). Here k is in the reciprocal axes of the conventional cell.", "Between the two edge states r²SCAN gives a gap of 4.38 eV, one step of GW from it gives 6.36 and evGW₀ gives 6.69.", "One step keeps only the share Z of the correction, 0.79 at the top and 0.83 at the bottom, and iterating the levels restores part of the rest.", "Convergence: the first step is our DFT code's, extrapolated in its k-mesh and basis, with a remainder that is fitted to higher cutoffs in small cells. What the cycles add to it is VASP's, on 64 k-points with the screening cut off at 100 eV. The numerical error is about ±0.09 eV, its largest part from the first step's extrapolations."], "on_the_method": {"caveats": ["The numerical error is about ±0.09 eV, its largest part from the first step's extrapolations."], "uncertainty_of_the_calculation": {"band gap": "0.09 eV"}}}, "run_times": {"this_calculation": ["Our DFT code, G₀W₀@r²SCAN quasiparticle energies with their ground state, 6 runs (6 atoms): from 9 s (8 k-points, 149 bands, 100 eV screening cutoff) to 5.9 min (8 k-points, 1,107 bands, 400 eV screening cutoff) on 4 vCPUs, summing to 9.3 min.", "Our DFT code, r²SCAN single point with band energies (6 atoms, 144 k-points, bands at 22 k-points): 1 s on 4 vCPUs (AMD EPYC)."]}}